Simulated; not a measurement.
{"formula": "Ba3Sc2WO9", "space_group": "P-3m1", "property": "large polarons", "method": {"name": "r²SCAN, by Fröhlich's model and Feynman's solution of it, from the band masses, the Born charges and the vibrations at Γ", "program": "dft", "known_error": "In our tests on six simple semiconductors and halides, the electrons' coupling lay within 20% of the value that follows from measurements in five (listed by Devreese, arXiv:cond-mat/0004497) and was half of it in CuCl (whose measured phonon we took from memory), and holes, edges of d or f bands and compounds of Pb, Bi or Po weren't tested."}, "notes": ["Spin–orbit coupling is left out. Where an edge is made of the levels of W, other than s levels, it can change that carrier's mass severalfold, and the other values change with the mass.", "Masses are in electron masses, at the polar phonons' energy from each band edge, and α is the Fröhlich coupling. The model leaves out short-range forces, which can trap a carrier whatever its α.", "Here k is in the reciprocal vectors of the cell that is given.", "The remaining notes are on the crystal's structure and ground state.", "The gap in r²SCAN is typically 20 to 30% too narrow, by our tests."], "structure": {"cell": {"a": 5.823, "c": 7.149}, "sites": [["Ba", "1a", 0, 0, 0], ["Ba", "2d", "1/3", "2/3", 0.3243], ["Sc", "2d", "1/3", "2/3", 0.8431], ["W", "1b", 0, 0, 0.5], ["O", "3e", 0.5, 0, 0], ["O", "6i", 0.157, 0.843, 0.6546]], "relaxed_in": "r²SCAN", "starting_structure": "a calculated one, made by putting other elements into a structure from the Materials Project or the Crystallography Open Database and relaxing it with the learned potential PET-OMat"}, "values": {"electron_frohlich_coupling": null, "electron_polaron_binding_meV": null, "electron_polaron_mass_m_e": null, "hole_frohlich_coupling": 3.96, "hole_polaron_binding_meV": 292, "hole_polaron_mass_m_e": null, "mean_longitudinal_polar_phonon_meV": 70}, "ground_state": {"method": "r²SCAN", "program": "dft", "energy_above_hull_meV_per_atom": 0, "magnetic_order": "none"}, "notes_on_the_results": {"notes": ["ε∞ is 4.56 and ε₀ is 32.8, and 1/ε∞ − 1/ε₀, as a mean over directions, is 0.189. The longitudinal polar modes that screen most lie between 52 and 88 meV.", "Electrons, at Γ: the conductivity mass is 1.1, and α uses ⟨√m⟩² = 1.1. Summed over the polar modes, α is 2.86, and with a mean phonon of 70 meV the length √(ħ/2mω) is 6.9 Å. The polaron is bound by 208 meV, and its mass is 2.0. By direction and band, the masses run from about 0.80 to 9.4 or more, so one mass stands for them only roughly. Many carriers would lie further from the edge than the band was followed, so the conductivity mass and the polaron's mass are rough. The band is no ellipsoid, and by a rough estimate its warping could change the polaron's mass by over a fifth. Another valley at a point near k = (0, 0.49, 0.49), 0.06 eV further from the gap, is left out. None of these numbers for the electrons counts as a value, since in some directions their band turns back short of the energy at which its mass is fitted, so that the fitted masses jump from one direction to the next.", "Holes, at A: the conductivity mass is 2.4, and α uses ⟨√m⟩² = 2.2. Summed over the polar modes, α is 3.96, and with a mean phonon of 70 meV the length √(ħ/2mω) is 5.0 Å. The polaron is bound by 292 meV, and its mass is 6.6. By direction and band, the masses run from about 1.1 to 6.5 or more, so one mass stands for them only roughly. So heavy a carrier, with so short a length, may really be a small polaron, which this model doesn't describe. The band is no ellipsoid, and by a rough estimate its warping could change the polaron's mass by over a fifth. So the polaron's mass counts as no value.", "Each band within 0.12 eV of an edge is calculated out to 0.4 Å⁻¹ from it, and interpolated smoothly between the calculated directions. The conductivity mass is from the carriers' mean squared speed in those bands, by Boltzmann's weights. Their kT is set to two fifths of the phonons' energy, so that a parabolic band's current would be carried at that energy.", "For the coupling and the range of masses, a band is taken as a parabola in each direction, which understates α and the polaron's mass where it flattens further out. Where it doesn't reach the phonons' energy, the parabola is fitted where it comes nearest to that, and is rough. In the coupling, a split-off band counts by its Boltzmann factor at 300 K, or is left out if it's over 0.04 eV away and flat in some direction. A polaron's mass is the conductivity mass times the factor that Feynman's whole solution gives for the ellipsoid that best fits its band."]}, "run_times": {"this_property": ["r²SCAN DFPT Γ-point phonons, permittivity and Born charges with their ground state (15 atoms, 100 k-points, further k-points of its own for the field's response): 35 s on 16 vCPUs (AMD EPYC).", "r²SCAN single point with band energies, 5 runs (15 atoms, 4×4×4 k-mesh): from 9 s (bands at 6 k-points) to 16 s (bands at 56 k-points) on 4 vCPUs (AMD EPYC), summing to 60 s.", "r²SCAN single point with band energies, 3 runs (15 atoms, 4×4×4 k-mesh): from 7 s (bands at 9 k-points) to 58 s (bands at 169 k-points) on 4 vCPUs (Intel Xeon), summing to 73 s.", "Together these used 18 vCPU-minutes."]}}